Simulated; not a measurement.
{"formula": "Ca2Pd3Sn5", "space_group": "Cmc2_1", "property": "Bader charges", "method": {"name": "r²SCAN, with Bader's analysis of the density", "program": "our DFT code", "known_error": "In our tests on over 100 crystals, our DFT code's and VASP's mean charges of an element differed by 0.01 e in the median, and by about 0.3 e at most, in perchlorates, where our DFT code's match a calculation with all the electrons."}, "notes": ["Sites are numbered by element in the order of the structure's list, and are given only where an element's atoms differ by 0.05 e or more.", "A Bader charge is not an oxidation state: in a salt it's usually smaller, and in an alloy it also counts how the atoms share the space.", "Our own script averages the atoms' charges, and gives any maximum of the density on a bond between two like atoms of a non-metal or metalloid to those atoms.", "Electrons between the atoms, as in an electride, count as an atom's unless the density has a maximum there.", "The values leave out spin–orbit coupling."], "values": {"mean_charges_e": {"Ca": 1.38, "Pd": -0.99, "Sn": 0.04}, "charges_of_unlike_sites_e": {"Pd1": -1.05, "Pd2": -0.9, "Pd3": -1.03, "Sn1": -0.01, "Sn2": 0.14, "Sn3": -0.03, "Sn4": 0.2, "Sn5": -0.1}, "mean_basin_volumes_Å3": {"Ca": 14.0, "Pd": 23.2, "Sn": 24.9}}, "structure": {"cell": {"a": 4.502, "b": 26.647, "c": 7.411}, "sites": [["Ca", "4a", 0, 0.0238, 0], ["Ca", "4a", 0, 0.3264, 0.0331], ["Pd", "4a", 0, 0.1077, 0.7456], ["Pd", "4a", 0, 0.2779, 0.5402], ["Pd", "4a", 0, 0.4495, 0.7823], ["Sn", "4a", 0, 0.0962, 0.3796], ["Sn", "4a", 0, 0.2057, 0.83], ["Sn", "4a", 0, 0.2089, 0.2496], ["Sn", "4a", 0, 0.3812, 0.4934], ["Sn", "4a", 0, 0.4512, 0.1633]], "relaxed_in": "r²SCAN", "starting_structure": "a calculated one from the Alexandria database"}, "ground_state": {"method": "r²SCAN", "program": "our DFT code", "energy_above_hull_meV_per_atom": 0, "magnetic_order": "none"}, "run_times": {"this_property": ["Our DFT code, r²SCAN single point with Bader charges (20 atoms, 288 k-points): 47 s on 16 vCPUs (AMD EPYC)."]}}